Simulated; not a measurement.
{"formula": "OF2", "space_group": "Pnma", "property": "Bader charges", "method": {"name": "r²SCAN+rVV10, with Bader's analysis of the density", "program": "our DFT code", "known_error": "In our tests on over 100 crystals, our DFT code's and VASP's mean charges of an element differed by 0.01 e in the median, and by about 0.3 e at most, in perchlorates, where our DFT code's match a calculation with all the electrons."}, "notes": ["A Bader charge is not an oxidation state: in a salt it's usually smaller, and in an alloy it also counts how the atoms share the space.", "Our own script averages the atoms' charges, and gives any maximum of the density on a bond between two like atoms of a non-metal or metalloid to those atoms.", "The remaining notes are on the crystal's structure and ground state.", "In a crystal of molecules, the gap in r²SCAN+rVV10 was typically 35 to 45% narrower than by G₀W₀ in our tests."], "structure": {"cell": {"a": 9.57, "b": 3.085, "c": 5.317}, "sites": [["O", "4c", 0.1208, 0.25, 0.0799], ["F", "4c", 0.047, 0.25, 0.3081], ["F", "4c", 0.2612, 0.25, 0.1549]], "relaxed_in": "r²SCAN+rVV10", "starting_structure": "a calculated one from the Materials Project"}, "values": {"mean_charges_e": {"O": 0.27, "F": -0.13}, "mean_basin_volumes_Å3": {"O": 11.3, "F": 14.0}}, "ground_state": {"method": "r²SCAN+rVV10", "program": "our DFT code", "energy_above_hull_meV_per_atom": 82, "magnetic_order": "none"}, "run_times": {"this_property": ["Our DFT code, r²SCAN+rVV10 single point with Bader charges (12 atoms, 240 k-points): 15 s on 4 vCPUs (Intel Xeon)."]}}